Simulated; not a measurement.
{"formula": "C24H16F4N2O4", "space_group": "P-1", "property": "refractive index and optical absorption", "method": {"name": "r²SCAN+rVV10 by independent particles, moved to HSE06's gap, without excitons, local fields, phonons or spin–orbit coupling", "program": "dft", "known_error": "In our tests on three crystals of molecules or rare-gas atoms the refractive index was 6 to 9% too high, partly because their relaxed cells are denser than the measured ones."}, "notes": ["Local fields, which are strong in a molecule or a molecular ion, would lower the index most along its bonds, and can halve the birefringence, though they hardly changed a carbonate's.", "The onsets rest on HSE06's gap, which is too narrow in such crystals, and leave out excitons, which lower a real edge and so take back much of that error, or reverse it. In our two tests, that gap lay 0.3 and 0.4 eV above the measured edge of absorption.", "Coordinates of k are in the reciprocal axes of the conventional cell.", "The remaining notes are on the crystal's structure and ground state.", "In a crystal of molecules, the gap in r²SCAN+rVV10 was typically 35 to 45% narrower than by G₀W₀ in our tests."], "values": {"refractive_index_at_long_wavelengths": 1.79, "electronic_permittivity": 3.19, "refractive_index_at_589_nm": 1.84, "refractive_index_at_589_nm_by_polarisation": {"at 40° from c": 1.49, "at 22° from a": 1.94, "at 31° from b": 2.04}, "birefringence_at_long_wavelengths": 0.489, "birefringence_at_589_nm": 0.553, "abbe_number": 20, "onset_of_direct_absorption_at_1_per_μm_eV": 4.09, "onset_above_band_gap_eV": 0.03, "onset_of_direct_absorption_at_10_per_μm_eV": 4.49, "direct_absorption_at_589_nm_per_μm": 0, "efficiency_of_an_ideal_solar_cell_0.5_μm_thick_by_direct_absorption_percent": 0.0}, "structure": {"cell": {"a": 6.794, "b": 6.766, "c": 10.874, "alpha": 91.38, "beta": 89, "gamma": 71.94}, "sites": [["C", "2i", 0.006, 0.4714, 0.3212], ["C", "2i", 0.01, 0.2964, 0.3862], ["C", "2i", 0.1787, 0.1925, 0.4538], ["C", "2i", 0.1774, 0.5432, 0.3187], ["C", "2i", 0.183, 0.7264, 0.2461], ["C", "2i", 0.2562, 0.2016, 0.0682], ["C", "2i", 0.2915, 0.3687, 0.0115], ["C", "2i", 0.3492, 0.265, 0.4544], ["C", "2i", 0.3486, 0.4361, 0.3867], ["C", "2i", 0.3782, 0.7233, 0.8961], ["C", "2i", 0.4264, 0.8859, 0.8418], ["C", "2i", 0.4782, 0.4111, 0.0291], ["H", "2i", 0.1154, 0.1617, 0.0533], ["H", "2i", 0.1737, 0.0592, 0.5055], ["H", "2i", 0.1737, 0.4608, 0.9529], ["H", "2i", 0.2293, 0.7041, 0.8784], ["H", "2i", 0.3157, 0.9928, 0.7846], ["H", "2i", 0.3553, 0.9054, 0.2107], ["H", "2i", 0.4815, 0.1891, 0.5092], ["H", "2i", 0.4824, 0.4902, 0.3844], ["O", "2i", 0.0488, 0.8131, 0.1744], ["O", "2i", 0.349, 0.7807, 0.2673], ["N", "2i", 0.3937, 0.0775, 0.1414], ["F", "2i", 0.1584, 0.7684, 0.6161], ["F", "2i", 0.1684, 0.4323, 0.7362]], "relaxed_in": "r²SCAN+rVV10", "starting_structure": "a measured one from the Crystallography Open Database"}, "ground_state": {"method": "r²SCAN+rVV10", "program": "dft", "energy_above_hull_meV_per_atom": 288, "magnetic_order": "none"}, "notes_on_the_results": {"notes": ["Every transition is moved up by 0.83 eV, which makes the least direct gap 4.09 eV, as in HSE06. The band gap in HSE06 is 4.06 eV, and without phonons nothing is absorbed between the two.", "The transition across r²SCAN+rVV10's least direct gap, at the zone-boundary point k = (0, 0.5, 0), is forbidden or nearly so: its Kane energy 2|p|²/m is under 0.01 eV. The first transition at that point whose mean Kane energy is 1 eV or more lies 1.00 eV higher.", "Some polarisation reaches 1 per μm at 4.09 eV, and at 4.60 eV all of them do, a spread of 0.52 eV. The first polarisation lies at 45° from a and the last at 50° from c, 90° apart. In between, the strongest absorption falls back to 0.09 per μm, at 4.41 eV.", "Up to 11 eV, the mean ε₂, smoothed by 0.1 eV, has 6 peaks, of which the lowest in energy and the most prominent are 3.5 at 4.8 eV, 4.2 at 5.4 eV, 4.3 at 6.1 eV and 1.7 at 7.8 eV.", "The remaining notes are on the crystal's structure and ground state.", "Its volume ends 7% smaller than in the measured structure from which it began. The calculation leaves out thermal and zero-point expansion."]}, "run_times": {"this_property": ["HSE06 single point with band energies (50 atoms, 12 k-points, bands at 7 k-points): 57 s on 16 vCPUs (Intel Xeon).", "r²SCAN+rVV10 single point with independent-particle optics (50 atoms, 40 k-points, 205 bands, k·p interpolation between the k-points): 56 s on 16 vCPUs (Intel Xeon).", "r²SCAN+rVV10 single point with independent-particle optics (50 atoms, 40 k-points, 1 k-point for the optics, 70 empty bands): 33 s on 16 vCPUs (Intel Xeon).", "Together these used 39 vCPU-minutes."]}}